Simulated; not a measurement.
{"formula": "ZrPt", "space_group": "Cmcm", "property": "a structure, formation energy and energy above competing phases from up to four learned potentials", "method": {"name": "a look by learned potentials, starting from the crystal as relaxed in r²SCAN", "program": "UPET 0.3.1; MACE 0.3.16; ASE 3.30", "run_in": "the learned potential PET-MAD", "as_run": ["Learned potentials relaxed the crystal again, with its symmetry kept, so the structure and all values here come from their relaxations and not from DFT's. They give no moments and no gap. This is PET-MAD's structure."], "in_general": "Up to four learned potentials, and not DFT, relax the crystal, its elements and its likeliest competing phases: PET-MAD 1.6 and PET-OMATPES, which learned r²SCAN, and PET-OMat and MACE-MPA-0, which learned PBE. The first that suits it gives the values. None has dispersion or tells magnetic orders apart. For nine in ten dense, nonmagnetic crystals, volume was within 1% of r²SCAN's, and energy above competing phases within 25 meV per atom. ASE relaxes each structure, and our own scripts compare their energies. A gas is taken as a solid, with a fixed correction to r²SCAN's gas in the potentials that learned that functional."}, "notes": ["potential | learned from | space group | volume (Å³ per atom) | formation energy (eV per atom) | height above the lowest mixture (meV per atom)", "Fixed settings of the potentials' relaxations of a crystal and its competing phases, unless a run says otherwise: BFGS moves the atoms and the cell together, in steps of up to 0.15 Å, until the forces are under 0.003 eV/Å or ten energies in a row lie within 0.04 meV per atom. It stops after 300 steps, or fewer in a cell of over 20 atoms, and has then settled only if its energy moved by under 2 meV per atom in the last fifth of those steps."], "structure": {"cell": {"a": 3.441, "b": 10.397, "c": 4.28}, "sites": [["Zr", "4c", 0, 0.1411, 0.25], ["Pt", "4c", 0, 0.4077, 0.25]], "relaxed_in": "r²SCAN", "starting_structure": "a calculated one from the Materials Project"}, "values": {"volume_in_a_learned_potential_at_its_own_relaxed_structure_in_Å³_per_atom": 19.18, "formation_energy_in_a_learned_potential_at_its_own_relaxed_structures_in_eV_per_atom": -1.211, "energy_above_competing_phases_in_a_learned_potential_at_its_own_relaxed_structures_in_meV_per_atom": -141}, "notes_on_the_results": {"notes": ["Learned potentials relaxed the crystal again, with its symmetry kept, so the structure and all values here come from their relaxations and not from DFT's. They give no moments and no gap. This is PET-MAD's structure.", "Relaxed ZrPt: space group Cmcm, 4 atoms in the primitive cell, 19.18 Å³ per atom, 12.39 g/cm³", "{\"group\": \"Cmcm\", \"cell\": {\"a\": 3.453, \"b\": 10.386, \"c\": 4.279}, \"sites\": [[\"Zr\", \"4c\", 0, 0.1412, 0.25], [\"Pt\", \"4c\", 0, 0.4083, 0.25]]}", "Neighbours: Zr has 7 Pt (1 at 2.77, 4 at 2.80 and 2 at 2.97 Å) and 8 Zr (2 at 3.45, 4 at 3.56 and 2 at 3.63 Å). Pt has 7 Zr (1 at 2.77, 4 at 2.80 and 2 at 2.97 Å) and 2 Pt at 2.86 Å.", "PET-MAD | r²SCAN | Cmcm | 19.18 | −1.211 | −141", "PET-OMATPES | r²SCAN | Cmcm | 19.14 | −1.209 | −118", "PET-OMat | PBE | Cmcm | 19.30 | −1.108 | −111", "MACE-MPA-0 | PBE | Cmcm | 19.36 | −1.078 | −84", "Each potential's energies are on its own scale. It relaxed the elements too, and the listed phases that were likeliest to compete: 7 compounds of other formulas. In PET-MAD the energy above these competing phases is −141 meV per atom, which is the height above the mixture.", "In PET-MAD, PET-OMat and MACE-MPA-0, the lowest mixture is 59% Zr₇Pt₁₀ (from the Materials Project, space group Cmce) and 41% Zr₅Pt₃ (from the Materials Project, space group P6_3/mcm), by atoms. In PET-OMATPES, it is 64% Zr₃Pt₄ (structure by analogy, space group R-3) and 36% Zr₅Pt₃ (from the Materials Project, space group P6_3/mcm), by atoms.", "Relaxing the crystal took 9 steps in PET-MAD, 9 steps in PET-OMATPES (from PET-MAD's result), 14 steps in PET-OMat and 15 steps in MACE-MPA-0."]}, "run_times": {"this_calculation": ["The learned potentials MACE-MPA-0, PET-MAD, PET-OMat and PET-OMATPES, relaxation in each, 12 runs: from 17 s (4 atoms) to 36 s (20 atoms) on 4 vCPUs (AMD EPYC), summing to 5.7 min."]}}